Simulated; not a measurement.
{"formula": "AgTeOF3", "space_group": "P4_2/n", "property": "refractive index and optical absorption", "method": {"name": "r²SCAN by independent particles, moved to HSE06's gap, without excitons, local fields, phonons or spin–orbit coupling", "program": "dft", "known_error": "In our tests on 54 crystals with direct gaps over 1.2 eV, it missed the refractive index measured below the gap by 3% on average, while Abbe numbers were about a quarter too high, and absorption near the edge was often only half the measured."}, "notes": ["If p, d or f levels of Te form a band edge, spin–orbit coupling mixes them, which can brighten a weak or forbidden transition, though not one that parity forbids.", "The remaining notes are on the crystal's structure and ground state.", "r²SCAN puts Cu's and Ag's filled d levels too high, so such a compound's gap is typically 1 to 2 eV too narrow, and can close."], "caution": "Some of these results are doubtful; see the notes after them.", "values": {"refractive_index_at_long_wavelengths": 1.81, "electronic_permittivity": 3.28, "refractive_index_at_589_nm": 1.84, "refractive_index_at_589_nm_by_polarisation": {"across c": 1.83, "along c": 1.86}, "birefringence_at_long_wavelengths": 0.023, "birefringence_at_589_nm": 0.025, "abbe_number": 34, "onset_of_direct_absorption_at_1_per_μm_eV": 4.9, "onset_above_band_gap_eV": 0.35, "onset_of_direct_absorption_at_10_per_μm_eV": 5.02, "direct_absorption_at_589_nm_per_μm": 0, "efficiency_of_an_ideal_solar_cell_0.5_μm_thick_by_direct_absorption_percent": 0.0}, "structure": {"origin_choice": 2, "cell": {"a": 9.898, "c": 7.254}, "sites": [["Ag", "2a", 0.25, 0.25, 0.25], ["Ag", "2b", 0.25, 0.25, 0.75], ["Ag", "4c", 0, 0, 0], ["Te", "8g", 0.0942, 0.6224, 0.0432], ["O", "8g", 0.0043, 0.0319, 0.6649], ["F", "8g", 0.0103, 0.2345, 0.3761], ["F", "8g", 0.0779, 0.2516, 0.9795], ["F", "8g", 0.1105, 0.6892, 0.3061]], "relaxed_in": "r²SCAN", "starting_structure": "a guess, made by putting other elements into another crystal's structure, and relaxing or resizing it with learned potentials"}, "ground_state": {"method": "r²SCAN", "program": "dft", "energy_above_hull_meV_per_atom": 0, "magnetic_order": "none"}, "notes_on_the_results": {"notes": ["Every transition is moved up by 1.23 eV, which makes the least direct gap 4.56 eV, as in HSE06. That is also its band gap.", "The transition across r²SCAN's least direct gap, at A, is forbidden or nearly so: its Kane energy 2|p|²/m is under 0.01 eV. The first transition at that point whose mean Kane energy is 1 eV or more lies 1.01 eV higher.", "Direct absorption that is under 1 per μm, but can still matter in a thick piece, begins at the least direct gap of 4.56 eV.", "The polarisations' onsets lie close together: their spread, from where one reaches 1 per μm to where all do, is 0.07 eV.", "Up to 12 eV, the mean ε₂, smoothed by 0.1 eV, has peaks of 4.1 at 7.1 eV, 2.9 at 8.7 eV and 2.9 at 10.9 eV.", "Spin–orbit coupling, which is left out, narrows the least direct gap by 0.08 eV, and may move the onsets by as much.", "The onsets share the error of HSE06's gap. In our tests on crystals other than halides to which it gave 4 to 6 eV, HSE06 missed 14 measured band gaps by 0.4 eV on average, nearly always too narrow, and 28 edges of absorption by as much, either way."]}, "run_times": {"this_property": ["HSE06 single point with band energies (48 atoms, 8 k-points, bands at 2 k-points): 55 s on 32 vCPUs (Intel Xeon).", "r²SCAN single point with independent-particle optics (48 atoms, 24 k-points, 12-point k-mesh for the optics, 397 bands, k·p interpolation between the k-points): 49 s on 16 vCPUs (Intel Xeon).", "r²SCAN single point with independent-particle optics (48 atoms, 24 k-points, 1 k-point for the optics, 77 empty bands): 48 s on 16 vCPUs (Intel Xeon).", "Together these used 55 vCPU-minutes."]}}